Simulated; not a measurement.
{"formula": "Tl2Mn2InSe6", "space_group": "C2/m", "property": "Bader charges", "method": {"name": "r²SCAN+rVV10, with Bader's analysis of the density", "program": "our DFT code", "known_error": "In our tests on over 100 crystals, our DFT code's and VASP's mean charges of an element differed by 0.01 e in the median, and by about 0.3 e at most, in perchlorates, where our DFT code's match a calculation with all the electrons."}, "notes": ["A Bader charge is not an oxidation state: in a salt it's usually smaller, and in an alloy it also counts how the atoms share the space.", "Our own script averages the atoms' charges, and gives any maximum of the density on a bond between two like atoms of a non-metal or metalloid to those atoms.", "Electrons between the atoms, as in an electride, count as an atom's unless the density has a maximum there.", "The values leave out spin–orbit coupling.", "The remaining notes are on the crystal's structure and ground state.", "Without a U, r²SCAN+rVV10 can turn an insulating sulfide or selenide with moments into a metal, as r²SCAN did GaV₄S₈ in our tests, though most such metals had no gap in HSE06 either.", "r²SCAN+rVV10 can give a metal moments that are too large, or that the real one lacks, and can choose the wrong order."], "structure": {"cell": {"a": 6.561, "b": 11.378, "c": 7.723, "beta": 104.86}, "sites": [["Tl", "4g", 0, 0.1544, 0], ["Mn", "4h", 0, 0.331, 0.5], ["In", "2c", 0, 0, 0.5], ["Se", "4i", 0.3035, 0, 0.3112], ["Se", "8j", 0.2356, 0.1773, 0.6956]], "relaxed_in": "r²SCAN+rVV10", "starting_structure": "a calculated one from the Alexandria database"}, "values": {"mean_charges_e": {"Tl": 0.57, "Mn": 1.19, "In": 1.22, "Se": -0.79}, "mean_basin_volumes_Å3": {"Tl": 29.4, "Mn": 11.0, "In": 16.6, "Se": 29.7}}, "ground_state": {"method": "r²SCAN+rVV10", "program": "our DFT code", "energy_above_hull_meV_per_atom": 45, "magnetic_order": "ferromagnetic"}, "run_times": {"this_property": ["Our DFT code, r²SCAN+rVV10 single point with Bader charges (11 atoms, 384 k-points, spin-polarised): 42 s on 16 vCPUs (AMD EPYC)."]}}